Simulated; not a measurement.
{"formula": "Hf2Co2Pt", "space_group": "P4/mbm", "property": "plasma frequency and Fermi velocity", "method": {"name": "r²SCAN", "program": "The DFT code and BoltzTraP2 26.3.1", "known_error": "In our tests on 28 metals, its plasma frequencies missed the measured ones by 13% in the median and were mostly too high, most of all in the magnets Fe and FeSn, at 1.7 and 2.6 times the measured."}, "notes": ["BoltzTraP2 interpolated the bands from 140 irreducible k-points. The sums over the Fermi surface are at 300 K, without spin–orbit coupling. The plasma frequency is Drude's, unscreened. All electrons are taken to have one mean free path λ, which isn't calculated. Correlations that make electrons heavier are left out.", "These are the figures of the magnetic order that is given, and can change much with that order.", "The remaining notes are on the crystal's structure and ground state.", "r²SCAN puts the magnetic metals Cr, Fe and Co too low in energy beside many of their compounds, so one that has been made can seem unstable, most of all where that element is among its competing phases.", "r²SCAN can give a metal moments that are too large, or that the real one lacks, and can choose the wrong order."], "caution": "The crystal's structure or ground state is in some doubt; see the notes after the results.", "structure": {"cell": {"a": 6.854, "c": 3.291}, "sites": [["Hf", "4g", 0.1807, 0.6807, 0], ["Co", "4h", 0.3806, 0.8806, 0.5], ["Pt", "2b", 0, 0, 0.5]], "relaxed_in": "r²SCAN", "starting_structure": "a calculated one from the Alexandria database"}, "values": {"plasma_frequency_eV": 3.7, "rms_fermi_velocity_1e5_m_per_s": 3.61, "resistivity_times_mean_free_path_1e-16_ohm_m2": 13.9, "lowest_plasma_frequency_eV": 3.68, "highest_plasma_frequency_eV": 3.73, "resistivity_times_mean_free_path_along_best_axis_1e-16_ohm_m2": 13.3, "resistivity_times_mean_free_path_along_worst_axis_1e-16_ohm_m2": 14.2, "spin_polarisation_of_current_percent": 18}, "ground_state": {"method": "r²SCAN", "program": "dft", "energy_above_hull_meV_per_atom": 114, "magnetic_order": "ferromagnetic", "kind_of_order_is_decided_in_this_method": false}, "notes_on_the_results": {"notes": ["The plasma frequency is 3.68 eV in the ab plane and 3.73 along c, with a root mean square of 3.70.", "The resistivity times λ is 14.2 × 10⁻¹⁶ Ω m² in the ab plane and 13.3 along c, with a harmonic mean of 13.9.", "The mean plasma frequency is 2.84 eV for the majority spin and 2.36 eV for the minority spin, which add in squares. In these sums the two spins have 0.33 and 0.29 states per eV and atom, with root-mean-square velocities of 3.79 and 3.40 × 10⁵ m/s. With one relaxation time, the current's spin polarisation is 18%, in favour of the majority spin.", "The remaining notes are on the crystal's structure and ground state.", "The magnetic order is undecided, since the lowest states are too close to rank with confidence."]}, "run_times": {"this_property": ["r²SCAN single point with band energies, 3 runs (10 atoms, 550 k-points, spin-polarised): from 38 s (bands at 140 k-points) to 94 s (bands at 320 k-points) on 16 vCPUs (Intel Xeon), summing to 2.9 min.", "BoltzTraP2, band interpolation and Boltzmann transport, 2 runs (10 atoms, 19 bands): 5 s (60 irreducible k-points) and 5 s (140 irreducible k-points) on 4 vCPUs (AMD EPYC).", "Together these used 47 vCPU-minutes."]}}